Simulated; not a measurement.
{"formula": "LaZrSbO6", "space_group": "P312", "property": "phonon spectrum", "method": {"name": "harmonic phonons by finite displacements in r²SCAN", "program": "The DFT code for the forces and phonopy 4.13 for the interpolation, with our own scripts for the force constants and sums", "known_error": "In our tests of r²SCAN on insulators without moments, the highest optical frequency at Γ, without any longitudinal shift, was typically 1.3% from the measured one (91 crystals) and the entropy at 298 K 1.2% (62), with nine in ten within about 6 and 4%, but one soft polar mode was 30% too low."}, "notes": ["The force constants are from frozen waves at 4 distinct wavevectors, on a superlattice that is at least 10 Å across.", "The LO–TO splitting is from Born charges and ε∞ found by perturbation theory with r²SCAN.", "The optical frequencies at Γ are without the shift of the longitudinal modes.", "The sums over the modes are given whether or not the crystal survives to each temperature, and leave out anharmonicity and thermal expansion.", "An instability between the calculated wavevectors could be missed, as could a weak one to a uniform strain.", "The Debye temperature is that of a Debye spectrum with the same mean frequency, and can lie far from the usual one, which rests on the sound waves.", "The dispersion's lines are in the reciprocal axes of the conventional cell, and run from Γ up to the wave that doubles the primitive cell. A point with * is interpolated, which is least sure for the lowest branches, and can make a real mode imaginary. At ζ = 0 the longitudinal modes have their shift for that direction.", "The values leave out spin–orbit coupling.", "The remaining notes are on the crystal's structure and ground state.", "The gap in r²SCAN is typically 20 to 30% too narrow, by our tests."], "structure": {"cell": {"a": 5.419, "c": 5.141}, "sites": [["La", "1a", 0, 0, 0], ["Zr", "1d", "1/3", "2/3", 0.5], ["Sb", "1f", "2/3", "1/3", 0.5], ["O", "6l", 0.3749, 0.0154, 0.2846]], "relaxed_in": "r²SCAN", "starting_structure": "a calculated one, made by putting other elements into a structure from the Materials Project or the Crystallography Open Database and relaxing it with the learned potential PET-OMat"}, "values": {"has_imaginary_modes": false, "highest_frequency_cm-1": 690, "optical_frequencies_at_gamma_cm-1": [96, 125, 125, 137, 212, 212, 236, 277, 277, 312, 312, 327, 419, 419, 457, 473, 473, 491, 491, 540, 593, 593, 645, 658], "highest_longitudinal_frequency_at_gamma_cm-1": 690, "frequencies_at_zone_boundary_cm-1": {"L": [24, 80, 100, 115, 121, 148, 176, 197, 210, 242, 251, 255, 279, 314, 364, 428, 446, 450, 485, 506, 506, 546, 554, 576, 645, 654, 661], "M": [68, 74, 97, 103, 122, 132, 190, 194, 223, 234, 263, 277, 281, 308, 349, 427, 451, 465, 470, 498, 517, 552, 556, 582, 641, 669, 672], "A": [85, 85, 98, 98, 118, 131, 174, 180, 180, 280, 280, 280, 288, 319, 319, 432, 432, 476, 476, 494, 494, 526, 584, 584, 641, 654, 675]}, "dispersion_cm-1": {"(ζ, 0, 0)": {"ζ = 0": [0, 0, 0, 96, 125, 137, 148, 212, 213, 236, 277, 305, 312, 327, 327, 419, 457, 470, 473, 478, 491, 540, 578, 593, 645, 658, 690], "ζ = 1/4*": [43, 63, 93, 106, 117, 138, 140, 201, 219, 239, 280, 286, 303, 311, 340, 420, 451, 470, 472, 492, 497, 546, 570, 588, 645, 659, 684], "ζ = 1/2": [68, 74, 97, 103, 122, 132, 190, 194, 223, 234, 263, 277, 281, 308, 349, 427, 451, 465, 470, 498, 517, 552, 556, 582, 641, 669, 672]}, "(ζ, ζ, 0)": {"ζ = 0": [0, 0, 0, 96, 125, 137, 148, 212, 213, 236, 277, 305, 312, 327, 327, 419, 457, 470, 473, 478, 491, 540, 578, 593, 645, 658, 690], "ζ = 1/3*": [76, 86, 103, 113, 116, 120, 191, 192, 221, 250, 255, 272, 284, 303, 353, 435, 444, 460, 470, 499, 532, 533, 558, 588, 644, 665, 671], "ζ = 1/2": [68, 74, 97, 103, 122, 132, 190, 194, 223, 234, 263, 277, 281, 308, 349, 427, 451, 465, 470, 498, 517, 552, 556, 582, 641, 669, 672]}, "(0, 0, ζ)": {"ζ = 0": [0, 0, 0, 117, 125, 125, 162, 212, 212, 256, 277, 277, 312, 312, 327, 419, 419, 473, 473, 491, 491, 518, 593, 593, 645, 658, 675], "ζ = 1/4*": [50, 51, 78, 117, 117, 124, 173, 192, 201, 258, 272, 285, 311, 316, 320, 420, 433, 475, 476, 483, 499, 522, 586, 592, 643, 656, 675], "ζ = 1/2": [85, 85, 98, 98, 118, 131, 174, 180, 180, 280, 280, 280, 288, 319, 319, 432, 432, 476, 476, 494, 494, 526, 584, 584, 641, 654, 675]}}, "density_of_states": {"bin_width_cm-1": 40, "percent_of_modes": [0, 5, 11, 7, 6, 5, 9, 8, 3, 1, 4, 10, 8, 6, 5, 1, 10, 0]}, "mean_frequency_cm-1": 347, "mean_frequency_by_element_cm-1": {"La": 116, "Zr": 222, "Sb": 236, "O": 426}, "debye_temperature_of_the_mean_frequency_K": 666, "widest_gap_cm-1": 48, "branch_groups": [{"branches": 15, "range_cm-1": [0, 369], "kinetic_energy_percent": {"O": 46, "La": 20, "Zr": 18, "Sb": 17}}, {"branches": 9, "range_cm-1": [417, 594], "kinetic_energy_percent": {"O": 92}}, {"branches": 3, "range_cm-1": [607, 690], "kinetic_energy_percent": {"O": 95}}], "zero_point_energy_meV_per_atom": 64.6, "vibrational_free_energy_meV_per_atom": {"50 K": 64, "100 K": 62, "200 K": 52, "298 K": 35, "600 K": -55, "1000 K": -229}, "vibrational_entropy_J_per_K_mol_atoms": {"50 K": 1.7, "100 K": 5.6, "200 K": 13.6, "298 K": 20.5, "600 K": 35.6, "1000 K": 47.8}, "isochoric_heat_capacity_J_per_K_mol_atoms": {"50 K": 3.5, "100 K": 8.2, "200 K": 15.3, "298 K": 19.2, "600 K": 23.2, "1000 K": 24.3}, "isochoric_specific_heat_at_298_K_J_per_g_K": 0.386, "mean_on_site_force_constant_N_per_m": {"La": 142, "Zr": 359, "Sb": 583, "O": 197}, "rms_displacement_along_one_axis_at_298_K_Å": {"La": 0.082, "Zr": 0.073, "Sb": 0.065, "O": 0.089}, "rms_displacement_along_one_axis_at_0_K_Å": {"La": 0.036, "Zr": 0.035, "Sb": 0.031, "O": 0.057}, "rms_displacement_by_axis_at_298_K_Å": {"La": {"c": 0.069, "perpendicular to c": 0.088}, "Zr": {"c": 0.088, "perpendicular to c": 0.064}, "Sb": {"c": 0.074, "perpendicular to c": 0.06}, "O": {"c": 0.092, "perpendicular to c": 0.088}}}, "ground_state": {"method": "r²SCAN", "program": "dft", "energy_above_hull_meV_per_atom": 50, "magnetic_order": "none"}, "notes_on_the_results": {"notes": ["The zone's boundary is listed only where a wave doubles the cell. The softest mode there has 59% of its kinetic energy on La, 19% on Zr, 12% on O and 11% on Sb, and moves the atoms mostly perpendicular to c. La moves furthest."]}, "run_times": {"this_property": ["r²SCAN single point, 47 runs: from 14 s (9 atoms, 96 k-points) to 45 s (18 atoms, 48 k-points) on 4 vCPUs, summing to 26 min.", "r²SCAN DFPT permittivity and Born charges with their ground state (9 atoms, 81 k-points, further k-points of its own for the field's response): 29 s on 4 vCPUs (Intel Xeon).", "phonopy, phonon spectrum and thermal properties from given force constants (9 atoms): 2 s on 4 vCPUs (AMD EPYC).", "phonopy, phonon density of states from given force constants (9 atoms): 2 s on 4 vCPUs (AMD EPYC).", "phonopy, phonon dispersion from given force constants (9 atoms): 2 s on 4 vCPUs (AMD EPYC).", "Together these used 1.8 vCPU-hours."]}}